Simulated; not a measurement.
{"formula": "Sb2Te3", "space_group": "R-3m", "property": "effective masses", "method": {"name": "r²SCAN+rVV10 without spin–orbit coupling or phonons, as the bare bands' conductivity masses, averaged over each edge's carriers at 300 K", "program": "The DFT code and BoltzTraP2 26.3.1", "known_error": "In our tests on two lead chalcogenides, of whose gaps spin–orbit coupling takes much, masses without it were about four times the measured ones or more."}, "notes": ["A carrier's mass is the harmonic mean over directions.", "The distance to the next band is the least at one k-point, among the states within 0.1 eV of the edge.", "Coordinates of k are in the reciprocal axes of the conventional cell.", "The remaining notes are on the crystal's structure and ground state.", "The ground state's two gaps alone don't show whether spin–orbit coupling has inverted the bands.", "Without spin–orbit coupling, a narrow gap in r²SCAN+rVV10 of a compound of Sb, Te, Hg or Tl can be too wide as well as too narrow.", "With spin–orbit coupling a gap in r²SCAN+rVV10 is usually too narrow, unless the bands are inverted, so it needn't be nearer the real one than the gap without."], "caution": "Some of these results are doubtful; see the notes after them.", "structure": {"cell": {"a": 4.284, "c": 31}, "sites": [["Sb", "6c", 0, 0, 0.3971], ["Te", "3a", 0, 0, 0], ["Te", "6c", 0, 0, 0.2148]], "relaxed_in": "r²SCAN+rVV10", "starting_structure": "a measured one from the Crystallography Open Database"}, "values": {"electron_mass_mₑ": 0.15, "electron_masses_by_direction_mₑ": {"in the ab plane": 0.12, "along c": 0.34}, "electron_density_of_states_mass_mₑ": 0.53, "effective_density_of_conduction_states_at_300_K_per_cm3": 9.7e+18, "conduction_bottom_at": "Γ", "distance_to_the_next_conduction_band_eV": 0.06, "hole_mass_mₑ": 0.12, "hole_masses_by_direction_mₑ": {"in the ab plane": 0.091, "along c": 0.24}, "hole_density_of_states_mass_mₑ": 0.11, "effective_density_of_valence_states_at_300_K_per_cm3": 8.8e+17, "valence_top_at": "Γ", "distance_to_the_next_valence_band_eV": 1.22}, "measured": ["The measured hole mass is 0.11 ± 0.02 mₑ, in the basal plane, an in-plane cyclotron mass at the Fermi level, from Shubnikov–de Haas oscillations, on a film (Mohelsky et al., arXiv:2312.07402, 2023).", "Measured: hole mass 0.34 m_e (trigonal, density-of-states).", "Measured: hole mass 0.049 m_e (in the basal plane, upper valence band, cyclotron mass, B parallel to c).", "Measured: hole mass 0.59 m_e (single crystal, along c, p-type, one type of hole, reflectivity).", "Measured: hole mass 0.34 m_e (lower valence band, pocket principal axis m2).", "Measured: hole mass 0.2 m_e (single crystal, in the basal plane, p-type, one type of hole, reflectivity).", "Measured: hole mass 0.14 m_e (in the basal plane, lower valence band, cyclotron mass, B parallel to c)."], "ground_state": {"method": "r²SCAN+rVV10", "program": "dft", "energy_above_hull_meV_per_atom": 0, "magnetic_order": "none"}, "notes_on_the_results": {"notes": ["Spin–orbit coupling, which is left out, takes much of HSE06's gap, so the real masses may be far from these, and even several times lighter.", "With spin–orbit coupling the conduction bottom is at a point near k = (0, 0, 0.37), so the electrons' masses may differ from these.", "With spin–orbit coupling HSE06 leaves little or no gap, so the real crystal may be a semimetal without these band edges.", "The remaining notes are on the crystal's structure and ground state.", "Learned potentials relaxed some other structures of this formula and put them higher, and DFT didn't calculate them, so one may still be lower."]}, "run_times": {"this_property": ["r²SCAN+rVV10 single point with band energies (5 atoms, 169 k-points, bands at 48 k-points): 9 s on 4 vCPUs (AMD EPYC).", "r²SCAN+rVV10 single point with band energies, 5 runs (5 atoms, 169 k-points): from 6 s (bands at 260 k-points) to 14 s (bands at 320 k-points) on 16 vCPUs, summing to 48 s.", "BoltzTraP2, band interpolation and Boltzmann transport (5 atoms, 4 bands, 787 irreducible k-points): 37 s on 4 vCPUs (Intel Xeon).", "Together these used 16 vCPU-minutes."]}}